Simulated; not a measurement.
{"formula": "CuMo2SbO8", "space_group": "C2/c", "property": "refractive index and optical absorption", "method": {"name": "r²SCAN by independent particles, moved to HSE06's gap, without excitons, local fields, phonons or spin–orbit coupling", "program": "dft", "known_error": "In our tests on 54 crystals with direct gaps over 1.2 eV, it missed the refractive index measured below the gap by 3% on average, while Abbe numbers were about a quarter too high, and absorption near the edge was often only half the measured."}, "notes": ["If p, d or f levels of Sb form a band edge, spin–orbit coupling mixes them, which can brighten a weak or forbidden transition, though not one that parity forbids.", "The onsets share the error of HSE06's gap. In our tests on nine compounds of Cu with an early transition metal, HSE06 was usually too wide, by 0.3 eV on average, and in two such oxides of Ag it was within 0.25.", "Coordinates of k are in the reciprocal axes of the conventional cell.", "The remaining notes are on the crystal's structure and ground state.", "r²SCAN binds monovalent Cu in oxides too weakly against divalent Cu and the metal, by about 0.1 eV for each Cu atom in our test against measurement. So it makes Cu₂O unstable against CuO and Cu, though the real one is stable.", "r²SCAN puts Cu's and Ag's filled d levels too high, so such a compound's gap is typically 0.8 to 1.5 eV too narrow, and can close."], "structure": {"cell": {"a": 21.811, "b": 4.907, "c": 5.561, "beta": 100.56}, "sites": [["Cu", "4c", 0.25, 0.25, 0], ["Mo", "8f", 0.1379, 0.2425, 0.2758], ["Sb", "4e", 0, 0.6915, 0.25], ["O", "8f", 0.0525, 0.4108, 0.1179], ["O", "8f", 0.1049, 0.0365, 0.4834], ["O", "8f", 0.1613, 0.4583, 0.9512], ["O", "8f", 0.2112, 0.0823, 0.2802]], "relaxed_in": "r²SCAN", "starting_structure": "a measured one from the Crystallography Open Database"}, "values": {"refractive_index_at_long_wavelengths": 2.87, "electronic_permittivity": 8.26, "refractive_index_at_589_nm": 2.87, "refractive_index_at_589_nm_by_polarisation": {"at 24° from c": 2.21, "along b": 2.88, "at 34° from a": 3.4}, "birefringence_at_long_wavelengths": 0.525, "birefringence_at_589_nm": 1.185, "abbe_number": null, "onset_of_direct_absorption_at_1_per_μm_eV": 1.61, "onset_above_band_gap_eV": 0.08, "onset_of_direct_absorption_at_10_per_μm_eV": 1.74, "direct_absorption_at_589_nm_per_μm": 23, "efficiency_of_an_ideal_solar_cell_0.5_μm_thick_by_direct_absorption_percent": 28.7}, "ground_state": {"method": "r²SCAN", "program": "dft", "energy_above_hull_meV_per_atom": 4, "magnetic_order": "none"}, "notes_on_the_results": {"notes": ["Every transition is moved up by 0.76 eV, which makes the least direct gap 1.59 eV, as in HSE06. The band gap in HSE06 is 1.53 eV, and without phonons nothing is absorbed between the two.", "The transition across r²SCAN's least direct gap, at a point near k = (0.62, 0.31, 0.04), is forbidden or nearly so: its Kane energy 2|p|²/m is under 0.01 eV. No transition at that point up to 3.0 eV higher has a mean Kane energy of 1 eV.", "The polarisations' onsets lie close together: their spread, from where one reaches 1 per μm to where all do, is 0.04 eV.", "Up to 9 eV, the mean ε₂, smoothed, has peaks of 8.0 at 2.0 eV, 8.3 at 2.8 eV, 7.6 at 5.8 eV and 7.1 at 6.6 eV.", "Light of 589 nm lies above the direct gap, so the index there is the real part of a complex one, which we haven't tested and which can change fast with the wavelength. The mean index doesn't rise from 656 nm to 486, where it is 3.77 and 2.81, so it has no Abbe number.", "Sunlight (AM1.5G) offers 27.8 mA/cm² above the band gap of 1.53 eV, of which a film 500 nm thick on a mirror, with no reflection at its front, absorbs 25.2 by direct transitions. With only the radiative loss of a perfect absorber with that gap, a film's efficiency would be 28.7%."]}, "run_times": {"this_property": ["HSE06 single point with band energies (24 atoms, 60 k-points, bands at 5 k-points): 60 s on 16 vCPUs (AMD EPYC).", "r²SCAN single point with independent-particle optics, 2 runs (24 atoms, 128 k-points): 22 s (1 k-point for the optics, 51 empty bands) and 6.6 min (86 empty bands) on 16 vCPUs (AMD EPYC).", "Together these used 2.1 vCPU-hours."]}}